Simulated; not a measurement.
{"formula": "K2YNpTe4", "space_group": "P2/m", "property": "Mössbauer parameters", "of": {"nucleus": "237Np"}, "method": {"name": "r²SCAN+rVV10", "program": "dft", "known_error": "In our tests its isomer shifts missed 6 measured ones by 6 mm/s on average, of a range of 92."}, "notes": ["The parameters are for atoms at rest. They are calculated with harder PAW data than usual. Velocities are for the γ ray of 59.54 keV. The coupling is eQVzz, for the ground level's tabulated quadrupole moment Q of +3886 mb (Stone, IAEA, INDC(NDS)-0833, 2021).", "The isomer shift is against NpAl₂, from the density at the nucleus by a straight line that is fitted to the measured shifts of 6 sites. So few sites, of which only one is in a metal, make the known error itself unsure. The one of Np(VI) was missed by 16 mm/s when it was left out of the fit. We haven't compared this nucleus's calculated couplings with measured ones.", "Spin–orbit coupling is left out, which can move the gradients at and beside Np and Te. In our tests it moved some heavy elements' by next to nothing, and Bi's in Bi₂Se₃ by over half.", "The gradients are those of the magnetic state, whose order, uneven filling of the orbitals or slight distortion can give a site a gradient or an asymmetry that the structure's symmetry forbids.", "The remaining notes are on the crystal's structure and ground state.", "A partly filled 5f shell has several states in r²SCAN, and a calculation can end in one that is up to 0.1 eV per atom above the lowest, with another gap and another ranking of the magnetic orders.", "The ground state's moments on neptunium are the spins alone, without the orbital moments that spin–orbit coupling brings. The real moments on neptunium, and their order, may be quite different, or they may vanish.", "With moments on an open 5f shell, the gap in r²SCAN+rVV10 was typically one to two thirds of HSE06's in our tests, both without spin–orbit coupling, which may narrow them.", "With spin–orbit coupling a gap in r²SCAN+rVV10 is usually too narrow, so it needn't be nearer the real one than the gap without.", "r²SCAN+rVV10 can choose the wrong magnetic order, or give one to a crystal that really has none."], "caution": "The crystal's structure or ground state is in some doubt; see the notes after the results.", "structure": {"cell": {"a": 7.832, "b": 4.529, "c": 8.512, "beta": 107.94}, "sites": [["K", "1a", 0, 0, 0], ["K", "1e", 0.5, 0.5, 0], ["Y", "1f", 0, 0.5, 0.5], ["Np", "1g", 0.5, 0, 0.5], ["Te", "2m", 0.2323, 0, 0.7133], ["Te", "2n", 0.2561, 0.5, 0.2846]], "relaxed_in": "r²SCAN+rVV10", "starting_structure": "a calculated one from the Alexandria database"}, "values": {"sites": {"Np": {"isomer_shift_mm_per_s": 24, "quadrupole_coupling_mm_per_s": null}}}, "ground_state": {"method": "r²SCAN+rVV10", "program": "dft", "energy_above_hull_meV_per_atom": 0, "magnetic_order": "antiferromagnetic", "kind_of_order_is_decided_in_this_method": false}, "notes_on_the_results": {"notes": ["At Np the calculation gives a quadrupole coupling eQVzz of −10.06 mm/s, from Vzz = −5.14 at 51° to its shortest bond (to Te) and η = 0.66, with Vzz in 10²¹ V/m².", "No quadrupole coupling is given as a value, since the f shell may be partly filled, and this calculation can't be relied on for which of its orbitals are filled.", "No hyperfine field is given, since at Np it usually comes mostly from the 5f electrons' orbital moment, which needs spin–orbit coupling.", "The remaining notes are on the crystal's structure and ground state.", "Its orders lie further apart than couplings of spins could put them, mostly by their fillings of the 5f orbitals, so the order is in doubt."]}, "run_times": {"this_property": ["r²SCAN+rVV10 single point with electric field gradients (16 atoms, 64 k-points, spin-polarised, 800 eV cutoff): 7.3 min on 16 vCPUs (Intel Xeon)."]}}